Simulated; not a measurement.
{"formula": "Zr", "space_group": "P6/mmm", "property": "thermal expansion", "method": {"name": "the quasi-harmonic approximation to first order (Grüneisen's relation), by finite displacements in r²SCAN", "program": "The DFT code for the forces and stresses, with our own scripts for the phonons and their sums", "known_error": "In our test of r²SCAN on 24 metals, mostly elements, the mean coefficient near 300 K was typically 10% from the measured one, and nine in ten were within 27%, while along an axis r²SCAN and PBEsol differed by up to 7 × 10⁻⁶/K in seven metals, and by 17 in a layered one."}, "notes": ["The phonons are frozen waves at 6 special wavevectors, in supercells of up to 12 atoms, with the crystal pulled and pushed by up to 0.8%.", "The modes and the stiffness are kept as at 0 K, so above 300 K a real crystal's coefficient usually rises further than these do.", "The full quasi-harmonic approximation, which lets the crystal soften as it swells and here, as a simplification, takes each frequency as a straight line in the strain, is no surer than the first order.", "In our test, a finer set of wavevectors typically moved the Grüneisen parameter of a group of modes by under 0.1, but by up to 0.4, and its mean frequency by up to 6%.", "The listed modes are at the volume of 0 K, and their Grüneisen parameters are for pressure from all sides. A single mode's is less sure than a group's, above all at a low frequency.", "In a metal the axes are much less sure than their mean.", "Left out are defects, melting and other changes of phase, and any anharmonicity beyond the modes' shift with strain.", "A mean coefficient is over the directions, and at one temperature unless a range is named. The bulk moduli are Reuss's bound. Those at 0 and 300 K are the static lattice's at those temperatures' volumes, so they have only the softening that comes from swelling. The modes are grouped by frequency, and their Grüneisen parameters are weighted by heat capacity. Those, the thermal pressures and any compliances are at the volume of 0 K with zero-point motion, and the mean coefficient is the thermal pressure over three times the modulus there.", "Wavevectors q are in the reciprocal axes of the conventional cell."], "structure": {"cell": {"a": 5.039, "c": 3.157}, "sites": [["Zr", "1a", 0, 0, 0], ["Zr", "2d", "1/3", "2/3", 0.5]], "relaxed_in": "r²SCAN", "starting_structure": "a calculated one from the Materials Cloud three-dimensional crystals database, as copied in the data set Massive Atomic Diversity"}, "values": {"mean_linear_expansion_at_300_K_1e-6_per_K": 6.8, "expansion_by_axis_at_300_K_1e-6_per_K": {"a": 9.2, "b": 9.2, "c": 1.9}, "thermal_pressure_by_axis_at_300_K_MPa_per_K": {"a": 2.3, "b": 2.3, "c": 1.2}, "compliances_at_0_K_per_TPa": {"S11 + S12": 4.53, "S13": -0.98, "S33": 5.23}, "mean_linear_expansion_by_temperature_1e-6_per_K": {"100 K": 5.0, "200 K": 6.4, "300 K": 6.8, "400 K": 6.9, "500 K": 7.0, "700 K": 7.1, "1000 K": 7.3, "1300 K": 7.4}, "mean_linear_expansion_from_300_to_1000_K_1e-6_per_K": 7.1, "fully_quasi_harmonic_expansion_at_300_K_1e-6_per_K": 7.0, "electrons_part_of_expansion_1e-6_per_K": 0.1, "mean_gruneisen_parameter_at_300_K": 1.11, "mean_frequency_by_third_of_the_modes_cm-1": {"lowest": 91, "middle": 135, "highest": 174}, "gruneisen_parameter_by_third_of_the_modes": {"lowest": 0.8, "middle": 1.2, "highest": 1.4}, "part_of_mean_expansion_by_third_of_the_modes_1e-6_per_K": {"lowest": 1.7, "middle": 2.4, "highest": 2.6}, "thermal_pressure_at_300_K_MPa_per_K": 2.0, "zero_point_swelling_percent_of_volume": 0.21, "volume_at_300_K_Å3_per_atom": 23.29, "density_at_300_K_g_per_cm3": 6.5, "static_bulk_modulus_GPa": 97, "bulk_modulus_at_0_K_GPa": 97, "bulk_modulus_at_300_K_GPa": 95, "heat_capacity_at_constant_pressure_at_300_K_J_per_K_mol_atoms": 24.8, "specific_heat_at_300_K_J_per_g_K": 0.272, "electrons_part_of_heat_capacity_J_per_K_mol_atoms": 0.6, "calculated_wavevectors": [{"at": "q = (1/4, 0, 0)", "percent_of_zone": 12.5, "modes_as_cm-1_and_gruneisen_parameter": [[48, 0.4], [50, 0.8], [92, 1.2], [95, 0.5], [112, 1.8], [129, 1.4], [144, 1.0], [148, 2.2], [166, 1.7]]}, {"at": "q = (1/4, 1/4, 0)", "percent_of_zone": 12.5, "modes_as_cm-1_and_gruneisen_parameter": [[80, 0.5], [84, 0.6], [97, 0.7], [109, 0.5], [112, 1.2], [125, 0.8], [141, 1.5], [163, 1.8], [165, 1.7]]}, {"at": "q = (1/4, 0, 1/4)", "percent_of_zone": 25.0, "modes_as_cm-1_and_gruneisen_parameter": [[70, 0.7], [90, 0.6], [109, 1.9], [112, 1.1], [144, 1.4], [155, 1.0], [156, 1.7], [159, 1.1], [174, 1.56]]}, {"at": "q = (1/4, 1/4, 1/4)", "percent_of_zone": 25.0, "modes_as_cm-1_and_gruneisen_parameter": [[90, 0.6], [101, 0.5], [109, 1.1], [123, 0.9], [150, 1.1], [161, 1.1], [163, 1.2], [165, 1.4], [180, 1.66]]}, {"at": "q = (1/4, 0, 1/2)", "percent_of_zone": 12.5, "modes_as_cm-1_and_gruneisen_parameter": [[74, 0.7], [103, 0.6], [114, 1.8], [120, 1.0], [165, 1.3], [169, 1.1], [179, 1.35], [184, 1.57], [205, 1.05]]}, {"at": "q = (1/4, 1/4, 1/2)", "percent_of_zone": 12.5, "modes_as_cm-1_and_gruneisen_parameter": [[94, 0.8], [119, 0.6], [120, 0.6], [125, 1.2], [167, 1.0], [169, 1.0], [187, 1.67], [199, 1.35], [206, 1.14]]}]}, "measured": ["Measured on Zr (hcp, P63/mmc): Grüneisen parameter 0.9 (293 K).", "Measured on Zr (P63/mmc): Grüneisen parameter 0.77 (at normal volume (V/V0 = 1)).", "Measured: bulk modulus 104 GPa (ultrasonic interferometry at 6.9-10.9 GPa).", "Measured: bulk modulus 90 GPa (synchrotron X-ray diffraction).", "Measured: density 6.59 g/cm³ (ω).", "Measured on Zr (hexagonal, P63/mmc): heat capacity 25.2 J/(mol K) (298 K).", "Measured on Zr (α, P63/mmc): heat capacity 25.6 J/(mol K) (298.15 K).", "Measured on Zr (α, P63/mmc): heat capacity 25.2 J/(mol K) (300 K).", "Measured on Zr (hcp, P63/mmc): linear thermal expansion coefficient 5.85 10⁻⁶/K (293 K).", "Measured on Zr (α, P63/mmc): linear thermal expansion coefficient 5.7 10⁻⁶/K (single crystal, in the basal plane).", "Measured on Zr (α, P63/mmc): linear thermal expansion coefficient 6.96 10⁻⁶/K (along c).", "Measured on Zr (P63/mmc): linear thermal expansion coefficient 5.85 10⁻⁶/K (298 K, commercial purity, typical value).", "Measured on Zr (P63/mmc): linear thermal expansion coefficient 6.39 10⁻⁶/K (along c, 293 K).", "Measured on Zr (α (hcp), P63/mmc): linear thermal expansion coefficient 5.6 10⁻⁶/K (in the basal plane).", "Measured on Zr (α (hcp), P63/mmc): linear thermal expansion coefficient 6.4 10⁻⁶/K (along c).", "Measured on Zr (Im-3m): volume 23.72 Å³/atom (diffraction)."], "ground_state": {"method": "r²SCAN", "program": "dft", "energy_above_hull_meV_per_atom": 0, "magnetic_order": "none"}, "notes_on_the_results": {"notes": ["The wavevectors were chosen by the learned potentials PET-OMAD and PET-MAD, which give 5.9 and 4.4 × 10⁻⁶/K for the mean coefficient, on structures that the potentials relaxed and DFT didn't. In our tests such a set typically missed a denser one's mean coefficient by 1%, and one time in ten by 4%, and an axis by three times as much.", "No mode at these wavevectors has a negative Grüneisen parameter.", "In DFT the crystal has no imaginary mode at the wavevectors that were calculated for these numbers, near the volume that zero-point motion gives it. The electrons are smeared by 0.25 eV, which can hide an instability that comes from states near the Fermi level. The crystal is stable throughout the zone in the learned potentials PET-OMAD, PET-MAD and PET-OMat, on structures that the potentials relaxed and DFT didn't.", "A separate calculation of its harmonic spectrum, by frozen waves, found no imaginary mode at its own wavevectors."]}, "run_times": {"this_property": ["The learned potential PET-OMAD, relaxation, and quasi-harmonic phonons in supercells (3-atom unit cell): 50 s on 4 vCPUs (AMD EPYC).", "The learned potential PET-MAD, relaxation, and quasi-harmonic phonons in supercells (3-atom unit cell): 58 s on 4 vCPUs (AMD EPYC).", "The learned potential PET-OMat, relaxation, and quasi-harmonic phonons in supercells (3-atom unit cell): 53 s on 4 vCPUs (AMD EPYC).", "r²SCAN single point, 10 runs (3 atoms, 2,592 k-points): 8 to 12 s each on 4 vCPUs, summing to 1.8 min.", "r²SCAN single point, 56 runs (12 atoms): from 11 s to 34 s (both of those: 120 k-points) on 16 vCPUs (AMD EPYC), summing to 16 min.", "Together these used 4.6 vCPU-hours."]}}